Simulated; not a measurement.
{"formula": "Na3Bi(AsO4)(BO3)", "space_group": "P2_1/m", "property": "orbital make-up of the electronic states", "method": {"name": "r²SCAN, with Löwdin's projections of the states", "program": "our DFT code", "known_error": "In our tests on 61 crystals, our DFT code and VASP agreed within 0.05 eV on a centre and 1 point on a share nine times in ten, but another choice of orbitals often changes a share by 10 to 60% of itself, and typically moves a centre by 0.1 eV, or by 0.3 for an early metal's d and 0.7 for a metal's p."}, "notes": ["Our DFT code projects the states on free atoms' orbitals, made orthogonal by Löwdin's method, and our own script averages over energy, so counts and shares are approximate.", "A shell's centre is the mean energy of the middle 80% of its filled states, over all its element's atoms, and its marks are the means around their 10% and 90% points. Its count includes its share of the bonds, so a formally empty shell has one too.", "What a shell has below the lowest energy that is counted, as in the 2s bands of N, O and F, is left out, so its count can be short.", "Energies are from the valence-band top, and states are counted down to −12 eV, or −17 for Bi 6s and As 4s. A shell may have gaps between its marks, so its centre is a mean and needn't be a level. Weight in a distant band can pull a mark far out, and the centre too.", "The shares of the highest filled and the lowest empty state are means over any states that are degenerate with them. Those within 0.3 eV can differ, since a flatter band nearby can outweigh that state.", "The rest of the states lies in shells that aren't named, such as most elements' outer s, or in no orbital, as between the atoms. Most metals' empty p shells aren't projected on, so their neighbours' counts and shares take in part of that weight.", "These states are calculated without spin–orbit coupling, which would split Bi 6p.", "The remaining notes are on the crystal's structure and ground state.", "With spin–orbit coupling a gap in r²SCAN is usually too narrow, so it needn't be nearer the real one than the gap without."], "values": {"filled_shells": {"Bi 6s": {"electrons_per_atom": 1.8, "centre_eV": -8.02, "lower_mark_eV": -10.1, "upper_mark_eV": -0.5}, "Bi 6p": {"electrons_per_atom": 1.3, "centre_eV": -3.76, "lower_mark_eV": -6.1, "upper_mark_eV": -1.2}, "B 2p": {"electrons_per_atom": 1.1, "centre_eV": -3.75, "lower_mark_eV": -4.8, "upper_mark_eV": -2.6}, "As 4s": {"electrons_per_atom": 0.5, "centre_eV": -8.59, "lower_mark_eV": -10.0, "upper_mark_eV": -7.5}, "As 4p": {"electrons_per_atom": 1.2, "centre_eV": -5.01, "lower_mark_eV": -5.8, "upper_mark_eV": -3.5}, "O 2p": {"electrons_per_atom": 5.0, "centre_eV": -2.6, "lower_mark_eV": -5.6, "upper_mark_eV": -0.6}}, "shares_within_0.3_eV_of_the_valence_band_top_percent": {"O 2p": 86, "Bi 6s": 8, "Bi 6p": 2, "the rest": 3}, "shares_within_0.3_eV_of_the_conduction_band_bottom_percent": {"Bi 6p": 48, "O 2p": 20, "As 4s": 8, "As 4p": 2, "Bi 6s": 1, "the rest": 22}, "shares_of_the_highest_filled_state_percent": {"O 2p": 76, "Bi 6s": 18, "Bi 6p": 4, "the rest": 2}, "shares_of_the_lowest_empty_state_percent": {"Bi 6p": 54, "O 2p": 19, "As 4s": 7, "As 4p": 1, "B 2p": 1, "the rest": 18}}, "structure": {"cell": {"a": 5.288, "b": 7.174, "c": 9.511, "beta": 92.13}, "sites": [["Na", "2e", 0.2287, 0.25, 0.4399], ["Na", "4f", 0.2441, 0.5081, 0.7301], ["Bi", "2e", 0.7665, 0.25, 0.8475], ["B", "2e", 0.7377, 0.25, 0.5662], ["As", "2e", 0.2925, 0.25, 0.1039], ["O", "2e", 0.2018, 0.25, 0.9298], ["O", "2e", 0.5194, 0.25, 0.6454], ["O", "2e", 0.6089, 0.25, 0.1139], ["O", "2e", 0.7369, 0.25, 0.4261], ["O", "2e", 0.9652, 0.25, 0.6494], ["O", "4f", 0.1785, 0.0664, 0.1949]], "relaxed_in": "r²SCAN", "starting_structure": "a calculated one from the Materials Project"}, "ground_state": {"method": "r²SCAN", "program": "our DFT code", "energy_above_hull_meV_per_atom": 26, "magnetic_order": "none"}, "notes_on_the_results": {"notes": ["The remaining notes are on the crystal's structure and ground state.", "Without spin–orbit coupling, a wide gap in r²SCAN of an oxide of Bi is typically within about 10% of the measured edge of absorption."]}, "run_times": {"this_property": ["Our DFT code, r²SCAN single point with density of states (26 atoms, 60 k-points, 528-point k-mesh for the density of states): 88 s on 16 vCPUs (Intel Xeon)."]}}